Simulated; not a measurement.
{"formula": "Sr4IrAu", "space_group": "P4/mmm", "property": "Mössbauer parameters", "of": {"nucleus": "197Au"}, "method": {"name": "r²SCAN", "program": "dft", "known_error": "Those of linear gold(I) were 11 to 38% too small, and those of square-planar gold(III) up to 1.9 mm/s off, most of all where the measured one is near zero."}, "notes": ["Spin–orbit coupling is left out, which can move the gradients at and beside Ir and Au. In our tests it moved some heavy elements' by next to nothing, and Bi's in Bi₂Se₃ by over half.", "The line was fitted to shifts from −1.47 to +2.45 mm/s, so one outside that range may be further off."], "caution": "Some of these results are doubtful; see the notes after them.", "structure": {"cell": {"a": 5.219, "c": 7.455}, "sites": [["Sr", "4i", 0, 0.5, 0.2359], ["Ir", "1a", 0, 0, 0], ["Au", "1d", 0.5, 0.5, 0.5]], "relaxed_in": "r²SCAN", "starting_structure": "a calculated one from the Alexandria database"}, "values": {"sites": {"Au": {"isomer_shift_mm_per_s": null, "quadrupole_splitting_mm_per_s": -0.07}}}, "ground_state": {"method": "r²SCAN", "program": "dft", "energy_above_hull_meV_per_atom": 40, "magnetic_order": "none"}, "notes_on_the_results": {"notes": ["The parameters are for atoms at rest. Velocities are for the γ ray of 77.3 keV. The splitting has the sign of eQVzz, for the ground level's tabulated quadrupole moment Q of +547 mb (Stone, IAEA, INDC(NDS)-0833, 2021).", "At Au the isomer shift comes out as +7.69 mm/s.", "At Au, a coarser mesh of k-points changes the quadrupole splitting by 0.02 mm/s.", "So its gradient, in 10²¹ V/m², isn't given as a value: Vzz = −0.68 along c and η = 0.", "By Löwdin's projections in the DFT code, Au's d orbitals hold 9.69 electrons, and dxy + dx²−y² − (dxz + dyz)/2 − dz² is +0.01, with z along the axis of Vzz. These counts move charge from anions to cations, so they compare only between sites with like neighbours, and to about 0.03 electron. A positive imbalance makes Vzz more positive, but uneven p orbitals, which aren't counted, often outweigh it.", "The isomer shift is against a source in Pt, from the density at the nucleus by a straight line that is fitted to the measured shifts of 12 sites. It misses those by nearly a fifth of their range, so the shift isn't given as a value.", "The remaining notes are on the crystal's structure and ground state.", "Spin–orbit coupling takes the ground state's density of states at the Fermi level from 0.14 to 0.04 per eV per atom."]}, "run_times": {"this_property": ["r²SCAN single point with electric field gradients (6 atoms, 1,936 k-points): 92 s on 4 vCPUs (Intel Xeon).", "r²SCAN single point with electric field gradients on a coarser k-mesh as a check (6 atoms, 864 k-points): 42 s on 4 vCPUs (Intel Xeon).", "r²SCAN single point (6 atoms, 490 k-points): 14 s on 4 vCPUs (AMD EPYC).", "Together these used 9.9 vCPU-minutes."]}}